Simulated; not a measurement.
{"formula": "SrIr2Zn3", "space_group": "Cmcm", "property": "electric field gradients and quadrupole couplings", "method": {"name": "r²SCAN", "program": "dft", "known_error": "These runs use's own PAW data, which differ from the ground state's."}, "notes": ["The gradients are for atoms at rest. Vzz is the tensor's principal value of largest size. A coupling is the size of eQVzz/h, for the isotope's tabulated quadrupole moment Q (Stone, IAEA, INDC(NDS)-0833, 2021). A site's number counts its element's sites in the structure's order.", "Spin–orbit coupling is left out, which can move the gradients at and beside Ir. In our tests it moved some heavy elements' by next to nothing, and Bi's in Bi₂Se₃ by over half."], "caution": "Some of these results are doubtful; see the notes after them.", "values": {"sites": {"Sr": {"Vzz_1e21_V_per_m2": -8.36, "asymmetry": 0.53, "isotope": "87Sr", "quadrupole_coupling_size_MHz": 61.6, "highest_NQR_line_MHz": 10.0}, "Ir": {"Vzz_1e21_V_per_m2": -37.8, "asymmetry": 0.3, "Vzz_axis": "along c", "isotope": "191Ir", "quadrupole_coupling_size_MHz": 746, "highest_NQR_line_MHz": 378}, "Zn1": {"Vzz_1e21_V_per_m2": -11.0, "asymmetry": 0.81, "isotope": "67Zn", "quadrupole_coupling_size_MHz": 32.4, "highest_NQR_line_MHz": 8.83}, "Zn2": {"Vzz_1e21_V_per_m2": 10.6, "asymmetry": 0.92, "isotope": "67Zn", "quadrupole_coupling_size_MHz": 31.4, "highest_NQR_line_MHz": 8.41}}}, "structure": {"cell": {"a": 9.743, "b": 8.091, "c": 5.654}, "sites": [["Sr", "4c", 0, 0.1597, 0.25], ["Ir", "8e", 0.2866, 0, 0], ["Zn", "4c", 0, 0.5452, 0.25], ["Zn", "8g", 0.1985, 0.7659, 0.25]], "relaxed_in": "r²SCAN", "starting_structure": "a calculated one from the Open Quantum Materials Database"}, "ground_state": {"method": "r²SCAN", "program": "dft", "energy_above_hull_meV_per_atom": 8, "magnetic_order": "none"}, "notes_on_the_results": {"notes": ["By Löwdin's projections in the DFT code, Ir's d orbitals hold 8.47 electrons, and dxy + dx²−y² − (dxz + dyz)/2 − dz² is +0.17, with z along the axis of Vzz. These counts move charge from anions to cations, so they compare only between sites with like neighbours, and to about 0.03 electron. A positive imbalance makes Vzz more positive, but uneven p orbitals, which aren't counted, often outweigh it.", "The gradient at Ir is less sure than the known error says.", "At Sr, Zn1 and Zn2, a coarser mesh of k-points may change the gradient by up to a quarter, or by 0.04 × 10²¹ V/m² where it is small.", "Where the asymmetry is near 1, Vzz's sign and axis say little.", "The remaining notes are on the crystal's structure and ground state.", "The crystal lies 8 meV per atom above another structure of this formula, one built by analogy with a form of LaIr₂Zn₃, in space group P6/mmm."]}, "run_times": {"this_property": ["r²SCAN single point with electric field gradients (12 atoms, 900 k-points): 88 s on 4 vCPUs (Intel Xeon).", "r²SCAN single point with electric field gradients on a coarser k-mesh as a check (12 atoms, 420 k-points): 57 s on 4 vCPUs (Intel Xeon).", "r²SCAN single point (12 atoms, 420 k-points): 14 s on 16 vCPUs (AMD EPYC).", "Together these used 13 vCPU-minutes."]}}